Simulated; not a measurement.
{"formula": "InRhF6", "space_group": "C2/m", "property": "Bader charges", "method": {"name": "r²SCAN+rVV10, with Bader's analysis of the density", "program": "our DFT code", "known_error": "In our tests on over 100 crystals, our DFT code's and VASP's mean charges of an element differed by 0.01 e in the median, and by about 0.3 e at most, in perchlorates, where our DFT code's match a calculation with all the electrons."}, "notes": ["A Bader charge is not an oxidation state: in a salt it's usually smaller, and in an alloy it also counts how the atoms share the space.", "Our own script averages the atoms' charges, and gives any maximum of the density on a bond between two like atoms of a non-metal or metalloid to those atoms.", "The remaining notes are on the crystal's structure and ground state.", "In our tests on compounds of Rh, Ir, Pd, Pt or Au with oxygen or a halogen, the gap in r²SCAN+rVV10 was typically 30 to 50% narrower than HSE06's, which may itself be too wide."], "structure": {"cell": {"a": 5.138, "b": 8.075, "c": 5.105, "beta": 102.98}, "sites": [["In", "2a", 0, 0, 0], ["Rh", "2d", 0, 0.5, 0.5], ["F", "4i", 0.2292, 0, 0.718], ["F", "8j", 0.2223, 0.3422, 0.7536]], "relaxed_in": "r²SCAN+rVV10", "starting_structure": "a calculated one from the Alexandria database"}, "values": {"mean_charges_e": {"In": 2.22, "Rh": 1.71, "F": -0.66}, "mean_basin_volumes_Å3": {"In": 11.3, "Rh": 11.9, "F": 13.3}}, "ground_state": {"method": "r²SCAN+rVV10", "program": "our DFT code", "energy_above_hull_meV_per_atom": 79, "magnetic_order": "none"}, "run_times": {"this_property": ["Our DFT code, r²SCAN+rVV10 single point with Bader charges (8 atoms, 378 k-points): 16 s on 4 vCPUs (AMD EPYC)."]}}